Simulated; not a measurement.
{"series": "Selective deposition: a molecule's loss from a layer of BuSH [butanethiol] on Cu₂O(100) with 5.6 bridging OH per nm² (a model of copper's native oxide), by each co-reactant", "what_changes": "the co-reactant", "about": "These values are gathered from the members' own records, and the series may have further members that aren't given here. A pair of members is compared in the methods that have both. The methods disagree on it if two put it in opposite orders, each by more than any stated margin, and it's otherwise too close to tell if one is within that margin. Signs are counted likewise. A percentage is null where the mean size is within the margin. Agreement between methods doesn't show that they're right.", "quantities": [{"quantity": "the energy of the fastest reaction's top, from the reactants, in eV", "methods_and_checks": ["Each member is the first loss from one small, full layer, of a molecule from its better-held half (or of the nearest pairs, for a disulfide). A molecule's going back as it came is left out of the losses by heat. Which sorts were searched depends on what lies near those molecules, such as a proton of the face's, so a difference between members may be their packings' doing. A lower path, or another reaction altogether, may exist. Plane-wave PAW DFT on slabs in the DFT code. Learned potentials proposed the structures, r²SCAN+rVV10 converged them, and any other method is a single point on those. Energies have no zero-point terms. The fastest of the searched reactions is taken for each member, by transition-state theory at 250 °C and 10 Pa, so its sort can change along the series. No rate can exceed the gas's collisions with a site. A star marks what is bound to the surface, and an amorphous face is one small patch, whose sites may not be typical. A product can fall back until its by-product leaves, or until a further step uses it up, which is assumed to take a second. An H atom that splits off an arriving molecule on a metal is assumed not to return. This method's transition states missed our check against measurements: r²SCAN+rVV10 put 18 of 19, mostly of small molecules on silicon and metals, lower against the gas than experiments do, and was off by 0.38 eV on average (76% of their mean size, or 3.7 decades in a rate at 250 °C), and rev-vdW-DF2 by 0.30 eV (59%). A second check judged r²SCAN+rVV10's mean errors by pass marks that we fixed beforehand. Its measurements are mostly of small molecules, and its desorptions mostly of weakly bound ones, near 200 K. The 55 free-energy barriers to desorption from metals were 22% off, mostly too high, which passes, but is no better than guessing one value for all (rev-vdW-DF2 was 30% off, mostly too low, and misses). Without Au and Ag r²SCAN+rVV10's error is 32%, which would miss. The 31 on bare oxides and graphite were 18% off, which passes (rev-vdW-DF2 was 29% off, and misses). The 20 prefactors of desorption were 1.5 decades off, mostly too high, which only just passes, but is no better than guessing one value for all. The 16 free-energy barriers to a first reaction on metals were 26% off, mostly too low, which misses (rev-vdW-DF2 was 26% off, mostly too low, and misses). The 14 free-energy barriers to a layer's decomposition on metals were 51% off, mostly too high, which misses, and is no better than guessing one value for all (rev-vdW-DF2 was 50% off, and misses). The worst was four times too high, in a perfect layer that left its fragments no free site, and 3 more layers gave no value. The 10 chances that a precursor reacts at a collision were 4.2 decades off, too high in 8, which misses, and is no better than guessing one value for all (rev-vdW-DF2 was 4.0 decades off, too high in 8, and misses). About half of those references are our estimates from the dose that saturates a face, whereas the calculation is for its best site. The 12 chances that H₂ or CH₄ reacts at a collision with a metal were 1.6 decades off, too high in 12, which passes (rev-vdW-DF2 was 1.0 decades off, too high in 10, and passes). The 43 full layers' densities were 27% off, which misses. On metals the outcome was right for 42 of 43 molecules that react on heating, and 18 of 27 that leave whole, which misses. Another 5 of its slowest cases hadn't ended. No rate was checked for a precursor of Mo, Ru or Hf, on a native oxide, or for any precursor on a layer. These are calculated steps on ideal slabs, and no forecast of whether or where a film grows, even where the methods agree. A rule that we built on such steps called 22 of 50 published cases of selective deposition rightly (44%), where always saying “no selectivity” gets 25."], "members": [{"member": "H₂ [hydrogen]", "note": "C₄H₉S* + H₂ → BuSH + H*. A stretch of its way has no located saddle, and a higher one may lie there. ", "r²SCAN+rVV10": 1.68, "rev-vdW-DF2": 1.73, "optB88-vdW": 1.8, "HSE06-D3(BJ)": 1.84, "ωB97M-V": 2.12}, {"member": "H₂O [water]", "note": "C₄H₉S* + H₂O → BuSH + OH*.", "r²SCAN+rVV10": 1.75, "rev-vdW-DF2": 1.94, "optB88-vdW": 1.94, "HSE06-D3(BJ)": 2.16, "ωB97M-V": 2.32}], "agreement": {"margin": 0.03, "all methods": {"on_each_member's_sign": {"agree": 2, "disagree": 0}, "on_each_pair's_order": {"agree": 1, "disagree": 0}}, "rev-vdW-DF2 against r²SCAN+rVV10": {"on_each_member's_sign": {"agree": 2, "disagree": 0}, "on_each_pair's_order": {"agree": 1, "disagree": 0}, "mean_difference": 0.12, "mean_absolute_difference_as_percent_of_the_mean_size": 7.0, "mean_absolute_difference_in_changes_between_members_as_percent_of_their_mean_size": 200.0}, "optB88-vdW against r²SCAN+rVV10": {"on_each_member's_sign": {"agree": 2, "disagree": 0}, "on_each_pair's_order": {"agree": 1, "disagree": 0}, "mean_difference": 0.155, "mean_absolute_difference_as_percent_of_the_mean_size": 9.0, "mean_absolute_difference_in_changes_between_members_as_percent_of_their_mean_size": 100.0}, "HSE06-D3(BJ) against r²SCAN+rVV10": {"on_each_member's_sign": {"agree": 2, "disagree": 0}, "on_each_pair's_order": {"agree": 1, "disagree": 0}, "mean_difference": 0.285, "mean_absolute_difference_as_percent_of_the_mean_size": 16.6, "mean_absolute_difference_in_changes_between_members_as_percent_of_their_mean_size": 357.1}, "ωB97M-V against r²SCAN+rVV10": {"on_each_member's_sign": {"agree": 2, "disagree": 0}, "on_each_pair's_order": {"agree": 1, "disagree": 0}, "mean_difference": 0.505, "mean_absolute_difference_as_percent_of_the_mean_size": 29.4, "mean_absolute_difference_in_changes_between_members_as_percent_of_their_mean_size": 185.7}}}, {"quantity": "the fastest reaction's effective free-energy barrier G at 250 °C and 10 Pa, in eV, such that its rate for a site is (kT/h) exp(−G/kT)", "methods_and_checks": ["Each member is the first loss from one small, full layer, of a molecule from its better-held half (or of the nearest pairs, for a disulfide). A molecule's going back as it came is left out of the losses by heat. Which sorts were searched depends on what lies near those molecules, such as a proton of the face's, so a difference between members may be their packings' doing. A lower path, or another reaction altogether, may exist. Plane-wave PAW DFT on slabs in the DFT code. Learned potentials proposed the structures, r²SCAN+rVV10 converged them, and any other method is a single point on those. Energies have no zero-point terms. The fastest of the searched reactions is taken for each member, by transition-state theory at 250 °C and 10 Pa, so its sort can change along the series. No rate can exceed the gas's collisions with a site. A star marks what is bound to the surface, and an amorphous face is one small patch, whose sites may not be typical. A product can fall back until its by-product leaves, or until a further step uses it up, which is assumed to take a second. An H atom that splits off an arriving molecule on a metal is assumed not to return. This method's transition states missed our check against measurements: r²SCAN+rVV10 put 18 of 19, mostly of small molecules on silicon and metals, lower against the gas than experiments do, and was off by 0.38 eV on average (76% of their mean size, or 3.7 decades in a rate at 250 °C), and rev-vdW-DF2 by 0.30 eV (59%). A second check judged r²SCAN+rVV10's mean errors by pass marks that we fixed beforehand. Its measurements are mostly of small molecules, and its desorptions mostly of weakly bound ones, near 200 K. The 55 free-energy barriers to desorption from metals were 22% off, mostly too high, which passes, but is no better than guessing one value for all (rev-vdW-DF2 was 30% off, mostly too low, and misses). Without Au and Ag r²SCAN+rVV10's error is 32%, which would miss. The 31 on bare oxides and graphite were 18% off, which passes (rev-vdW-DF2 was 29% off, and misses). The 20 prefactors of desorption were 1.5 decades off, mostly too high, which only just passes, but is no better than guessing one value for all. The 16 free-energy barriers to a first reaction on metals were 26% off, mostly too low, which misses (rev-vdW-DF2 was 26% off, mostly too low, and misses). The 14 free-energy barriers to a layer's decomposition on metals were 51% off, mostly too high, which misses, and is no better than guessing one value for all (rev-vdW-DF2 was 50% off, and misses). The worst was four times too high, in a perfect layer that left its fragments no free site, and 3 more layers gave no value. The 10 chances that a precursor reacts at a collision were 4.2 decades off, too high in 8, which misses, and is no better than guessing one value for all (rev-vdW-DF2 was 4.0 decades off, too high in 8, and misses). About half of those references are our estimates from the dose that saturates a face, whereas the calculation is for its best site. The 12 chances that H₂ or CH₄ reacts at a collision with a metal were 1.6 decades off, too high in 12, which passes (rev-vdW-DF2 was 1.0 decades off, too high in 10, and passes). The 43 full layers' densities were 27% off, which misses. On metals the outcome was right for 42 of 43 molecules that react on heating, and 18 of 27 that leave whole, which misses. Another 5 of its slowest cases hadn't ended. No rate was checked for a precursor of Mo, Ru or Hf, on a native oxide, or for any precursor on a layer. These are calculated steps on ideal slabs, and no forecast of whether or where a film grows, even where the methods agree. A rule that we built on such steps called 22 of 50 published cases of selective deposition rightly (44%), where always saying “no selectivity” gets 25."], "members": [{"member": "H₂ [hydrogen]", "note": "C₄H₉S* + H₂ → BuSH + H*. A stretch of its way has no located saddle, and a higher one may lie there. In r²SCAN+rVV10 that rate is 10^-12.9 s⁻¹.", "r²SCAN+rVV10": 2.69, "rev-vdW-DF2": 2.74, "optB88-vdW": 2.8, "HSE06-D3(BJ)": 2.85, "ωB97M-V": 3.13}, {"member": "H₂O [water]", "note": "C₄H₉S* + H₂O → BuSH + OH*. In r²SCAN+rVV10 that rate is 10^-15.2 s⁻¹.", "r²SCAN+rVV10": 2.93, "rev-vdW-DF2": 3.11, "optB88-vdW": 3.11, "HSE06-D3(BJ)": 3.33, "ωB97M-V": 3.49}], "agreement": {"margin": 0.05, "all methods": {"on_each_member's_sign": {"agree": 2, "disagree": 0}, "on_each_pair's_order": {"agree": 1, "disagree": 0}}, "rev-vdW-DF2 against r²SCAN+rVV10": {"on_each_member's_sign": {"agree": 2, "disagree": 0}, "on_each_pair's_order": {"agree": 1, "disagree": 0}, "mean_difference": 0.115, "mean_absolute_difference_as_percent_of_the_mean_size": 4.1, "mean_absolute_difference_in_changes_between_members_as_percent_of_their_mean_size": 54.2}, "optB88-vdW against r²SCAN+rVV10": {"on_each_member's_sign": {"agree": 2, "disagree": 0}, "on_each_pair's_order": {"agree": 1, "disagree": 0}, "mean_difference": 0.145, "mean_absolute_difference_as_percent_of_the_mean_size": 5.2, "mean_absolute_difference_in_changes_between_members_as_percent_of_their_mean_size": 29.2}, "HSE06-D3(BJ) against r²SCAN+rVV10": {"on_each_member's_sign": {"agree": 2, "disagree": 0}, "on_each_pair's_order": {"agree": 1, "disagree": 0}, "mean_difference": 0.28, "mean_absolute_difference_as_percent_of_the_mean_size": 10.0, "mean_absolute_difference_in_changes_between_members_as_percent_of_their_mean_size": 100.0}, "ωB97M-V against r²SCAN+rVV10": {"on_each_member's_sign": {"agree": 2, "disagree": 0}, "on_each_pair's_order": {"agree": 1, "disagree": 0}, "mean_difference": 0.5, "mean_absolute_difference_as_percent_of_the_mean_size": 17.8, "mean_absolute_difference_in_changes_between_members_as_percent_of_their_mean_size": 50.0}}}]}